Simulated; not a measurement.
{"formula": "Ba4InP4", "space_group": "P4_2/nmc", "property": "surface energy and work function", "of": {"face": "(0 0 1)", "terminations": ["half a plane of In, with 2 Ba at 1.25 Å beneath it as cut", "half a plane of In, with 2 Ba at 1.26 Å beneath it as cut"]}, "method": {"name": "r²SCAN+rVV10 on a slab", "program": "dft", "known_error": "In our r²SCAN tests, work functions were 0.2 eV too low on average and up to 0.7 (37 faces of 16 crystals), and five elements' mean surface energies within 21% of measurement; compounds' are untested."}, "notes": ["The surface stress is rough: in our test on one face of a metal, it went from 0.8 to 1.9 N/m with the mesh and the thickness.", "The cut leaves half of one plane on each side, and a face that ends in a whole plane can have very different values.", "The cut breaks 9.3 Ba–P (3.27 to 3.60 Å), 2.3 Ba–In (3.31 Å) and 2.3 In–P (2.58 Å) bonds per nm², for the two new faces together.", "The slab's two sides differ, so its energy and stress are their means, and any pair of numbers is in the order of the terminations.", "The slab is bare and stoichiometric. A learned potential (PET-OMat) chose its cut and starting positions, from which r²SCAN+rVV10 relaxed it, with its middle held. A reconstruction may have been missed, and no other thickness was tried."], "values": {"mean_surface_energy_J_per_m2": 0.66, "work_function_eV": [3.51, 3.52], "mean_tensile_surface_stress_averaged_over_directions_N_per_m": 0.6, "outer_atoms_move_out_from_slab_middle_A": [{"In": -0.32}, {"In": -0.2}]}, "structure": {"origin_choice": 2, "cell": {"a": 9.297, "c": 6.829}, "sites": [["Ba", "8g", 0.25, 0.0202, 0.5662], ["In", "2a", 0.75, 0.25, 0.75], ["P", "8g", 0.25, 0.5188, 0.0418]], "relaxed_in": "r²SCAN+rVV10", "starting_structure": "a guess, made by putting other elements into a known structure and scaling its cell", "slab": {"atoms": 72, "thickness_A": 13.7, "surface_cell": {"a": 9.3, "b": 18.59, "gamma": 90.0}}}, "ground_state": {"method": "r²SCAN+rVV10", "program": "dft", "energy_above_hull_meV_per_atom": 117, "magnetic_order": "none"}, "notes_on_the_results": {"notes": ["Another cut of this face gives 0.66 J/m², as the mean of its two sides."]}, "run_times": {"this_property": ["The learned potential PET-OMat, first guess at the structure, which DFT may not use (18 atoms): 11 s on 4 vCPUs (AMD EPYC).", "The learned potential PET-OMat, screening and relaxations of candidate slabs, 3 runs (at most 112 atoms): from 38 s (1 face) to 4.7 min (13 faces) on 16 vCPUs, summing to 6.9 min.", "r²SCAN+rVV10 relaxation in a fixed cell, 4 runs (cell with vacuum): from 32 s (36 atoms, 16 k-points, 6 steps) to 93 s (72 atoms, 8 k-points, 7 steps) on 16 vCPUs, summing to 4.3 min.", "r²SCAN+rVV10 single point, 8 runs: from 20 s (18 atoms, 400 k-points) to 99 s (72 atoms, 18 k-points, cell with vacuum) on 16 vCPUs, summing to 7.0 min.", "Together these used 4.9 vCPU-hours.", "These runs were for 4 cuts of its faces together."]}}